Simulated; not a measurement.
{"material": "amorphous SiO₂/largely crystalline HfO₂ with an oxide layer of 50% Ga and 50% Nb", "family": "dipole layers between amorphous silica and largely crystalline hafnia", "design": {"dopant": "Ga", "codopant": "Nb", "share": 50}, "added_cations_1e14_per_cm2": {"Ga": 3.63, "Nb": 3.63}, "method": "Learned potentials made this structure. NEP89 quenched the two films, and PET-MAD relaxed them, and then, with every mass set to 25 u, melted the middle of the stack at 5000 K, held it at 3200 K for 4.5 ps, cooled it to 1400 K in 9 ps and then to 100 K, and relaxed it. r²SCAN at 500 eV (PAW, Γ point, dipole correction) then relaxed it for up to 12 steps, towards 0.12 eV/Å. Atoms tagged 0 stayed where the potentials put them, and those tagged 2 moved as one body. The undoped stacks' and crystalline oxides' values were calculated beforehand in the DFT code, with the same PAW files. A threshold shift is the vacuum step of a blank, which is the same stack with a layer of HfO₂, less this stack's.", "check_against_measurements": "This method missed its check: for six elements, differences between mean shifts were 0.32 V off, where 0.25 was allowed and predicting no change gives 0.44. That supports a large change's direction, and not its size. The other quantities are unchecked. No measured shift was compared for Ga. No measured shift was compared for Nb.", "limits": "There is no silicon channel, gate metal or fixed charge, and the layer was put at the interface by hand. The potentials have no explicit long-range electrostatics. PET-MAD's energies favour large dipoles more than r²SCAN's do, so it probably exaggerates differences between layers. The slab's free faces can set its gap. The melt's height is fixed by an assumed volume for each oxide, which the added thickness mostly repeats.", "note": "This is one small glass. Its step scatters from glass to glass by 0.6 to 1.2 V, depending on the layer, so only the mean of many is a prediction. A state's shares are as the DFT code divides it among the atoms, and another division would give other shares.", "zero_of_the_shifts": "The blank only adds HfO₂ to HfO₂, which should shift nothing, yet its vacuum step lies 0.26 ± 0.05 V from that of the stack with no layer, for an unknown cause. So the zero of these shifts is unsure by about that much, and those from the blank were mostly more negative than the measured ones. This layer's mean shift is negative from the blank and positive from the stack with no layer, so the calculation doesn't show which way it moves a threshold.", "threshold_shift_of_all_cells_V": {"mean": -0.053, "standard_error": 0.07, "cells": 127, "mean_from_the_stack_with_no_layer": 0.209}, "r2SCAN": {"vacuum_step_hafnia_less_silica_eV": -1.694, "slab_gap_eV": 2.916, "highest_filled_state_shares": {"O": 0.95, "Si": 0.0, "Hf": 0.02, "Nb": 0.01, "Ga": 0.03}, "lowest_empty_state_shares": {"O": 0.31, "Si": 0.0, "Hf": 0.06, "Nb": 0.63, "Ga": 0.0}, "threshold_shift_V": -0.097, "largest_force_left_eV_per_angstrom": 0.056, "dopants": {"Ga": {"effective_coordination_number": 3.87, "oxygen_bond_angstrom": 1.854, "share_of_its_oxygens_on_Si": 0.25, "share_of_its_oxygens_on_Hf": 0.58}, "Nb": {"effective_coordination_number": 4.83, "oxygen_bond_angstrom": 1.936, "share_of_its_oxygens_on_Si": 0.25, "share_of_its_oxygens_on_Hf": 0.7}}, "Si_O_Si_bridges": 44, "oxygens_on_one_Si": 8, "O_O_bonds": 0}, "structure_from_the_learned_potentials": {"cell_angstrom": [10.5, 10.5, 29.0], "elements": "O O Si O Si O Si O O O O Si O Si O O Si O O O O O O Si O O O O Si O O O Si Si Si O O Si O O Si O Si O O Si Si O O Si O Si Si O Si Si O O O O O O O O O O O Si O O Si Si Hf O O Hf O Hf Hf O O O O O O Hf O Hf O O O O O Hf Hf O Hf Hf O O Hf Hf O O Hf Hf Hf O O Hf O Hf O O O O O O Hf Hf O O O Hf O Hf O O O O O O O O O O O O Hf O O O Hf Hf Nb O O O Nb O O O Nb O O O Ga O O O O Ga O Ga Nb Ga O O", "tags": "111000110001001010101111110011110111101001001100010100001011100110110101222222112212222211212222122111211211212111222212121211211121111121121121111111111111111111111111", "positions_angstrom": [[6.69, 3.122, 10.844], [3.723, 5.918, 9.716], [0.169, 5.194, 12.077], [10.055, 2.446, 8.942], [4.059, 4.326, 5.992], [10.076, 6.903, 7.784], [5.033, 6.558, 10.411], [8.768, 1.785, 15.227], [9.13, 8.247, 5.905], [6.52, 6.773, 7.747], [8.006, 0.011, 5.837], [4.985, 0.239, 11.522], [5.602, 4.932, 5.926], [1.937, 6.441, 5.684], [1.574, 7.386, 9.661], [5.473, 0.71, 6.575], [7.696, 1.389, 14.107], [7.048, 4.171, 7.979], [6.919, 2.732, 13.524], [9.766, 10.467, 7.69], [8.849, 0.48, 10.198], [5.497, 7.979, 9.797], [4.272, 0.577, 10.112], [2.846, 0.827, 9.422], [4.653, 3.539, 9.428], [9.801, 6.436, 11.419], [3.003, 5.303, 5.146], [2.064, 6.485, 7.309], [8.078, 10.377, 11.51], [4.774, 4.165, 12.571], [1.812, 4.162, 9.277], [4.626, 6.734, 11.96], [3.913, 1.186, 6.419], [9.15, 7.843, 10.899], [6.235, 4.016, 9.523], [1.95, 8.599, 12.032], [1.849, 5.44, 12.064], [9.46, 9.825, 6.2], [6.257, 5.518, 10.169], [7.665, 1.368, 8.032], [1.809, 9.397, 5.942], [8.146, 7.666, 9.631], [6.841, 5.403, 6.924], [6.835, 9.361, 7.951], [8.353, 8.808, 11.928], [0.769, 3.065, 9.891], [6.793, 7.977, 8.806], [0.389, 10.054, 5.416], [3.007, 0.001, 5.709], [3.049, 8.892, 13.195], [3.948, 2.685, 5.7], [3.374, 4.506, 9.026], [1.074, 7.456, 8.145], [0.328, 6.162, 5.379], [9.141, 1.09, 8.706], [9.542, 6.713, 6.257], [4.316, 9.562, 12.417], [3.537, 4.511, 7.473], [6.505, 10.396, 11.162], [2.995, 5.049, 14.713], [0.05, 3.844, 11.137], [3.166, 1.264, 7.864], [1.465, 8.93, 7.504], [1.843, 1.872, 10.188], [4.93, 1.632, 12.326], [2.218, 7.992, 5.18], [10.329, 8.87, 10.485], [5.869, 2.944, 12.301], [8.254, 5.712, 6.144], [2.086, 9.942, 9.718], [6.946, 0.243, 7.081], [1.422, 8.751, 10.534], [9.872, 8.961, 23.416], [2.868, 2.464, 21.848], [8.117, 4.868, 23.843], [8.12, 1.054, 22.328], [9.866, 2.466, 21.845], [4.619, 1.054, 22.331], [2.896, 2.77, 19.731], [8.181, 1.39, 20.181], [2.868, 7.712, 21.831], [1.12, 10.106, 23.848], [8.004, 9.186, 19.918], [8.123, 10.11, 23.849], [9.87, 5.185, 22.029], [6.37, 8.963, 23.42], [6.368, 10.439, 22.039], [1.121, 6.3, 22.311], [8.441, 0.768, 12.797], [6.627, 0.254, 14.674], [4.616, 10.11, 23.854], [1.186, 9.112, 20.053], [9.875, 7.712, 21.829], [2.87, 3.717, 23.429], [6.369, 3.721, 23.424], [8.118, 2.424, 23.8], [1.233, 0.109, 18.523], [9.868, 3.718, 23.427], [9.871, 10.439, 22.033], [1.22, 6.03, 16.414], [4.575, 0.158, 18.518], [8.164, 5.43, 18.429], [4.621, 2.422, 23.805], [9.654, 1.707, 18.021], [6.327, 8.016, 19.745], [1.12, 1.053, 22.327], [9.876, 2.854, 19.724], [1.063, 6.619, 20.001], [1.12, 7.664, 23.787], [9.842, 8.15, 19.755], [1.12, 4.862, 23.845], [1.25, 5.361, 18.407], [2.926, 1.43, 18.298], [4.6, 3.927, 19.748], [6.37, 5.186, 22.023], [8.123, 7.67, 23.782], [6.365, 2.465, 21.844], [2.872, 5.182, 22.031], [2.885, 8.032, 19.723], [8.12, 6.303, 22.309], [1.054, 1.376, 20.138], [4.621, 4.866, 23.845], [6.379, 6.678, 18.216], [2.869, 8.961, 23.419], [4.636, 1.413, 20.218], [8.094, 0.126, 18.454], [1.115, 2.419, 23.802], [3.264, 2.277, 15.126], [4.566, 0.161, 16.451], [6.2, 9.372, 18.047], [6.372, 7.715, 21.83], [4.658, 6.564, 20.115], [1.158, 0.627, 16.468], [4.618, 9.148, 20.002], [10.051, 7.872, 14.973], [8.137, 3.916, 19.925], [4.623, 7.669, 23.782], [8.121, 9.591, 16.622], [6.423, 2.75, 19.726], [2.87, 10.437, 22.035], [9.944, 9.711, 18.43], [6.392, 1.376, 18.285], [4.62, 6.301, 22.31], [3.24, 6.799, 15.974], [6.133, 9.408, 15.965], [4.637, 8.181, 15.987], [10.263, 4.996, 13.598], [6.444, 4.219, 18.152], [3.483, 5.523, 12.931], [3.209, 7.368, 13.892], [1.218, 3.892, 19.924], [9.946, 4.475, 18.297], [4.883, 5.381, 18.386], [9.367, 7.203, 18.024], [3.039, 6.691, 18.147], [4.601, 5.464, 16.559], [10.332, 5.141, 15.403], [0.619, 3.479, 15.91], [2.777, 4.061, 17.851], [2.548, 9.8, 14.387], [8.7, 5.673, 16.194], [10.27, 1.845, 16.207], [7.049, 7.889, 15.174], [2.52, 3.606, 15.982], [8.735, 7.703, 16.067], [2.909, 0.593, 15.598], [8.13, 6.605, 20.171], [2.846, 9.406, 18.189]]}, "structure_after_r2SCAN": {"cell_angstrom": [10.5, 10.5, 29.0], "elements": "O O Si O Si O Si O O O O Si O Si O O Si O O O O O O Si O O O O Si O O O Si Si Si O O Si O O Si O Si O O Si Si O O Si O Si Si O Si Si O O O O O O O O O O O Si O O Si Si Hf O O Hf O Hf Hf O O O O O O Hf O Hf O O O O O Hf Hf O Hf Hf O O Hf Hf O O Hf Hf Hf O O Hf O Hf O O O O O O Hf Hf O O O Hf O Hf O O O O O O O O O O O O Hf O O O Hf Hf Nb O O O Nb O O O Nb O O O Ga O O O O Ga O Ga Nb Ga O O", "tags": "111000110001001010101111110011110111101001001100010100001011100110110101222222112212222211212222122111211211212111222212121211211121111121121121111111111111111111111111", "positions_angstrom": [[6.722, 3.14, 10.784], [3.721, 5.907, 9.759], [0.208, 5.277, 11.995], [10.055, 2.446, 8.942], [4.059, 4.326, 5.992], [10.076, 6.903, 7.784], [5.051, 6.578, 10.384], [8.884, 2.067, 15.094], [9.13, 8.247, 5.905], [6.52, 6.773, 7.747], [8.006, 0.011, 5.837], [5.043, 0.317, 11.488], [5.602, 4.932, 5.926], [1.937, 6.441, 5.684], [1.628, 7.4, 9.65], [5.473, 0.71, 6.575], [7.815, 1.652, 13.982], [7.048, 4.171, 7.979], [7.006, 2.97, 13.421], [9.766, 10.467, 7.69], [8.87, 0.499, 10.184], [5.468, 7.996, 9.747], [4.352, 0.722, 10.09], [2.897, 0.866, 9.424], [4.663, 3.556, 9.418], [9.87, 6.511, 11.306], [3.003, 5.303, 5.146], [2.064, 6.485, 7.309], [8.135, 10.44, 11.512], [4.758, 4.22, 12.447], [1.82, 4.148, 9.263], [4.726, 6.819, 11.946], [3.913, 1.186, 6.419], [9.209, 7.922, 10.832], [6.243, 4.034, 9.49], [1.834, 8.75, 12.002], [1.879, 5.514, 12.0], [9.46, 9.825, 6.2], [6.265, 5.536, 10.135], [7.665, 1.368, 8.032], [1.809, 9.397, 5.942], [8.12, 7.698, 9.658], [6.841, 5.403, 6.924], [6.835, 9.361, 7.951], [8.524, 8.901, 11.929], [0.77, 3.064, 9.884], [6.793, 7.977, 8.806], [0.389, 10.054, 5.416], [3.007, 0.001, 5.709], [2.996, 9.049, 13.094], [3.948, 2.685, 5.7], [3.377, 4.508, 9.026], [1.074, 7.456, 8.145], [0.328, 6.162, 5.379], [9.141, 1.09, 8.706], [9.542, 6.713, 6.257], [4.274, 9.651, 12.3], [3.537, 4.511, 7.473], [6.555, 10.379, 11.2], [3.158, 5.274, 14.648], [0.074, 3.884, 11.122], [3.166, 1.264, 7.864], [1.465, 8.93, 7.504], [1.836, 1.859, 10.188], [5.044, 1.679, 12.347], [2.218, 7.992, 5.18], [10.352, 8.915, 10.255], [5.901, 3.039, 12.235], [8.254, 5.712, 6.144], [2.235, 9.935, 9.688], [6.946, 0.243, 7.081], [1.439, 8.8, 10.457], [10.07, 9.503, 23.201], [3.066, 3.006, 21.632], [8.315, 5.41, 23.628], [8.318, 1.596, 22.113], [10.064, 3.008, 21.63], [4.817, 1.596, 22.116], [3.073, 3.258, 19.502], [8.366, 1.886, 19.958], [3.066, 8.254, 21.616], [1.318, 10.648, 23.633], [8.184, 9.688, 19.671], [8.321, 10.652, 23.634], [10.068, 5.726, 21.813], [6.568, 9.505, 23.205], [6.566, 10.98, 21.824], [1.32, 6.841, 22.096], [8.53, 0.934, 12.713], [6.73, 0.546, 14.534], [4.814, 10.651, 23.639], [1.383, 9.609, 19.861], [10.073, 8.254, 21.613], [3.068, 4.259, 23.214], [6.567, 4.262, 23.209], [8.316, 2.966, 23.585], [1.43, 0.565, 18.338], [10.066, 4.26, 23.212], [10.069, 10.98, 21.818], [1.345, 6.428, 16.219], [4.753, 0.635, 18.299], [8.368, 5.884, 18.255], [4.819, 2.964, 23.589], [9.81, 2.159, 17.817], [6.519, 8.518, 19.536], [1.318, 1.595, 22.112], [10.064, 3.33, 19.515], [1.258, 7.123, 19.807], [1.318, 8.205, 23.572], [10.032, 8.634, 19.534], [1.318, 5.404, 23.63], [1.414, 5.828, 18.229], [3.105, 1.894, 18.075], [4.774, 4.429, 19.509], [6.568, 5.727, 21.808], [8.321, 8.212, 23.567], [6.563, 3.007, 21.629], [3.07, 5.724, 21.816], [3.075, 8.51, 19.509], [8.318, 6.845, 22.094], [1.246, 1.884, 19.918], [4.819, 5.408, 23.63], [6.603, 7.158, 18.006], [3.068, 9.502, 23.204], [4.828, 1.931, 19.991], [8.299, 0.595, 18.196], [1.314, 2.961, 23.586], [3.282, 2.549, 14.857], [4.686, 0.543, 16.238], [6.324, 9.796, 17.823], [6.57, 8.257, 21.615], [4.865, 7.078, 19.899], [1.299, 0.987, 16.284], [4.802, 9.653, 19.805], [10.149, 8.215, 14.711], [8.334, 4.406, 19.751], [4.821, 8.211, 23.567], [8.285, 9.924, 16.452], [6.623, 3.218, 19.499], [3.068, 10.979, 21.82], [10.14, 10.178, 18.224], [6.577, 1.821, 18.066], [4.818, 6.843, 22.095], [3.37, 7.108, 15.791], [6.238, 9.715, 15.799], [4.714, 8.549, 15.752], [10.263, 5.172, 13.514], [6.664, 4.68, 17.966], [3.53, 5.629, 12.833], [3.201, 7.532, 13.744], [1.412, 4.4, 19.755], [10.136, 4.903, 18.1], [5.111, 5.875, 18.193], [9.624, 7.626, 17.824], [3.22, 7.101, 17.964], [4.826, 5.876, 16.382], [10.463, 5.481, 15.279], [0.751, 3.825, 15.76], [2.881, 4.468, 17.633], [2.564, 9.991, 14.292], [8.841, 6.049, 16.054], [10.419, 2.2, 16.006], [7.168, 8.211, 15.016], [2.643, 3.844, 15.85], [8.884, 8.068, 15.859], [3.028, 0.86, 15.377], [8.329, 7.121, 19.966], [3.029, 9.854, 17.984]]}, "run_times": ["melt and quench of 2 cells with the learned potential PET-MAD, 64 runs (168 atoms): 3,096 to 5,842 s each on 4 vCPUs (AMD EPYC, Intel Xeon).", "r²SCAN relaxation, 127 runs (168 atoms): 116 to 860 s each on 16 vCPUs (AMD EPYC, Intel Xeon).", "HSE06 single point, 4 runs (168 atoms): 423 to 811 s each on 16 vCPUs (AMD EPYC, Intel Xeon)."]}